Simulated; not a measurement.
{"property": "core-level binding energies and their shifts (XPS)", "surface": "Si(100)-(2×1), with one Br on each dimer atom", "species": "AlMe3 (trimethylaluminium), after a reaction on the surface. It is split into C2H6AlBr (with Br from the slab, with no bond to the surface) and CH3 (bonded to the surface's Si). Within the adsorbate 1 Al–C bond opened. Within the slab 1 Br–Si bond opened.", "structure_from": "r²SCAN+rVV10 in our DFT code relaxed it, after a search with a learned potential. That search was for the whole adsorbate and met this product on the way, so other products may lie lower, and the barrier to it wasn't calculated. In that functional it lies at -1.48 eV from the clean slab and the free adsorbate.", "series": ["Core levels of the products of the adsorption of the methylaluminium chlorides on Si(100)-(2×1), with one Br on each dimer atom, changing the number of Cl", "Core levels of the products of the adsorption of compounds of Al on Si(100)-(2×1), with one Br on each dimer atom, changing the ligands", "Core levels of the products of the adsorption of the compounds MMe3 on Si(100)-(2×1), with one Br on each dimer atom, changing the central atom M", "Core levels of the products of the adsorption of AlMe3 on Si(100), changing how the surface is ended"], "slab": "The slab was cut from the bulk crystal, with 7 atomic layers and an H-capped back. The lowest 2 layers and their H are held. Here its cell has 56 Si, 25 H, 8 Br, Al and 3 C in all, on 1.18 nm², which makes 0.85 of the added species per nm².", "definition": "A binding energy is the energy that takes one electron out of that atom's core shell, with the other electrons relaxed and the nuclei held, as in the main line of an X-ray photoelectron spectrum (XPS). It counts from the clean face's vacuum level, with the substrate's own lines held where they are on the clean face, as spectra are aligned in practice. A measured spectrum counts from the sample's Fermi level, and so lies several eV lower, so it's the distances between the lines here, the substrate's included, that compare with one. A shift is this line less the other, so that a positive one is a higher binding energy. Its initial-state part is the change in the depth of the shell's Kohn–Sham level without a hole, and its final-state part is the rest, which is negative where the hole is better screened. Satellites, multiplets and vibrations are left out.", "method": "Plane-wave PAW DFT in VASP 6.6.1, in r²SCAN, HSE06 and PBEsol, all on that one structure, with a cutoff of 450 eV, real-space projectors, Gaussian smearing of 0.05 eV, a shifted 2×2 mesh, and the Coulomb kernel cut off across the vacuum. The PAW files are Si_GW, H, Br_GW, Al_GW and C. Each energy is the difference of two self-consistent total energies, with and without the hole (ΔSCF). The hole is spherical and has no spin, and the rest of the core is frozen. The runs have no spin. The electron leaves the slab. Our own classical correction turns the thin slab, with a hole in every cell, into a thick solid with one hole. It treats the hole as a charge in a layered dielectric (after Komsa and Pasquarello, Phys. Rev. Lett. 110, 095505, 2013), whose permittivity is the slab's own answer to a field in r²SCAN. With a hole the bands' fillings are held, with few or no empty bands, so VASP's warnings of too few bands and of their order are expected. The energy is minimised until a step gains under 3 meV, or for at most 16 steps (twice, if those still gain over 30), in PBEsol from the ground state's orbitals, and then in each other functional from the last one's. That aims at the state which grows out of the ground state, though where the hole pulls an empty level down, electrons can drift into it. HSE06 took one point of that mesh, plus r²SCAN's change from there to the whole mesh. Charges are Bader's, from critic2, and count the hole's own. They're only a rough guide to a shift, since a hole makes its atom's basin swell, and the border between two atoms of one element moves easily. So a species' gain of Bader electrons overstates what the hole draws from the slab, most of all where its atom is bonded to the surface. A bond here is a distance within about 0.4 Å of the sum of two covalent radii. For H that is 0.3 Å, so a line's fragment may be named without an H that bridges to the surface.", "scale": "The calculation gives only differences, so each functional is made to match one measured line of each element, which no shift depends on: Al 2p3/2 at 72.7 eV from the Fermi level in aluminium (as given by Preobrajenski et al., 2021), with HSE06 made to match r²SCAN on AlCl3 gas instead; C 1s at 290.84 eV in CH4 gas (as given by Wang and Chong, 2025); Si 2p3/2 at 107.1 eV in SiH4 gas (our estimate from the 107.3 eV that Ozaki et al., 2016 give for Si 2p, which we take for the doublet's centre); Br 3d5/2 at 77.36 eV in HBr gas (as given by Beach, 1985). ", "known_errors": "Our lab check was on bare and ended faces of Si, Ge, diamond and SiC, small organic molecules on Si and Ge, and bare III–V faces. r²SCAN missed 31 measured shifts between two lines of one element in one sample by 0.12 eV on average, or 25% of their mean size (HSE06 by 0.12 eV and PBEsol by 0.14 eV), and by 0.6 at most, and had the right sign in 24 of the 25 of 0.2 eV or more. It missed 6 distances between lines of unlike elements by 0.17 eV on average, or 0.06% (HSE06 by 0.16 eV and PBEsol by 0.24 eV), and by 0.3 at most. In a change of those from one species or surface to another it missed by 0.23 eV, or 25% of the changes' mean size. That met our own marks. It had no case like this one, with such a species on this sort of substrate, so these values' errors may be larger. The scale of Al is set in a metallic crystal, and carries over to other materials less well. On such scales r²SCAN's binding energies of gases were off from measurements by -0.1 to +0.1 eV for Sn, -1.2 to -0.3 eV for Ti, -1.1 to -0.3 eV for Cr, +0.3 to +0.4 eV for Fe and +0.2 to +0.9 eV for Co (at most 0.3%), and no other element was tested. A distance between such a line and another element's has that error too, and shifts between like compounds should be surer. On the molecules by which we chose the PAW files, r²SCAN's shifts differed on average from those of all-electron PySCF, whose whole core relaxes, by 0.15 eV for Al (6%; 6 molecules; 0.09 eV in the final-state part alone), 0.05 eV for C (1%; 10 molecules; 0.03 eV in the final-state part alone), 0.18 eV for Si (7%; 6 molecules; 0.11 eV in the final-state part alone) and 0.08 eV for Br (3%; 4 molecules; 0.01 eV in the final-state part alone). In tests on a few insulators and semiconductors, a line moved by 0.03 eV on average and 0.16 at most with the holes twice as far apart, at the same coverage (21 holes, in PBEsol); by 0.03 eV on average and 0.10 at most with a thicker slab (9 holes, in PBEsol); by 0.01 eV on average and 0.08 at most with a finer k-mesh (15 holes, in PBEsol); by 0.03 eV on average and 0.13 at most with a cutoff of 600 eV and exact projectors (9 holes, in r²SCAN). No shift of a surface species from a free molecule was checked against measurements, and such a one also has the error of the face's vacuum level. The lines are for this coverage, and include the field of the species in the other cells. In three PBEsol tests outside metals, a quarter of the coverage moved a line by 0.14 to 0.37 eV, or 14 to 27% of the species' change to the vacuum level. A line also depends on its structure: bonds 0.02 Å shorter moved one molecule's Hf 4f by 0.22 eV.", "substrate": {"about": "Its own lines are of a hole on one atom near the clean slab's middle, which is only 6 Å under its outermost atoms, moved by their initial-state shifts to the mean of that element's atoms there.", "binding_energy_eV": {"Si 2p3/2": {"r²SCAN": 104.68, "HSE06": 104.81, "PBEsol": 104.76}}, "standard_deviation_of_those_atoms'_levels_in_r²SCAN_eV": {"Si": 0.15}, "electronic_permittivity_in_the_slab's_middle_in_r²SCAN": 11.4, "change_of_the_vacuum_level_from_the_clean_face's_in_r²SCAN_eV": -0.06}, "lines": [{"line": "Al 2p3/2", "atom": "Al1", "which_is": "Al in C2H6Al, bonded to 2 C, and to Br of the surface", "atoms_like_it_with_itself": 1, "bond_lengths_ang": {"C": [1.94, 1.94], "surface Br": [2.28]}, "height_over_the_clean_face's_outermost_heavy_atom_ang": 2.8, "binding_energy_eV": {"r²SCAN": 79.18, "HSE06": 79.18, "PBEsol": 79.03}, "shifts": [{"from": "free AlMe3's Al bonded to 3 C", "eV": {"r²SCAN": -0.16, "HSE06": -0.13, "PBEsol": -0.29}, "initial-state_part_in_r²SCAN_eV": 1.26, "final-state_part_in_r²SCAN_eV": -1.42}], "in_r²SCAN": {"bader_charge_without_and_with_the_hole_e": [2.24, 2.19], "species'_gain_of_bader_electrons_with_the_hole": 0.43, "correction_for_the_hole's_images_already_included_eV": 3.42}}, {"line": "C 1s", "atom": "C2", "which_is": "C in CH3, bonded to 3 H, and to Si of the surface", "atoms_like_it_with_itself": 1, "bond_lengths_ang": {"H": [1.09, 1.09, 1.09], "surface Si": [1.88]}, "height_over_the_clean_face's_outermost_heavy_atom_ang": -0.2, "binding_energy_eV": {"r²SCAN": 289.04, "HSE06": 289.08, "PBEsol": 288.99}, "shifts": [{"from": "free AlMe3's C bonded to 3 H and Al", "eV": {"r²SCAN": -0.42, "HSE06": -0.4, "PBEsol": -0.56}, "initial-state_part_in_r²SCAN_eV": 1.76, "final-state_part_in_r²SCAN_eV": -2.18}], "in_r²SCAN": {"bader_charge_without_and_with_the_hole_e": [-0.9, -1.46], "species'_gain_of_bader_electrons_with_the_hole": 0.32, "correction_for_the_hole's_images_already_included_eV": 2.86}}, {"line": "C 1s", "atom": "C3", "which_is": "C in C2H6Al, bonded to 3 H and Al", "atoms_like_it_with_itself": 2, "bond_lengths_ang": {"H": [1.09, 1.09, 1.09], "Al": [1.94]}, "height_over_the_clean_face's_outermost_heavy_atom_ang": 3.1, "binding_energy_eV": {"r²SCAN": 288.66, "HSE06": 288.71, "PBEsol": 288.71}, "shifts": [{"from": "free AlMe3's C bonded to 3 H and Al", "eV": {"r²SCAN": -0.79, "HSE06": -0.77, "PBEsol": -0.83}, "initial-state_part_in_r²SCAN_eV": 0.47, "final-state_part_in_r²SCAN_eV": -1.26}], "in_r²SCAN": {"bader_charge_without_and_with_the_hole_e": [-0.74, -1.4], "species'_gain_of_bader_electrons_with_the_hole": 0.15, "correction_for_the_hole's_images_already_included_eV": 3.5}}, {"line": "Si 2p3/2", "atom": "Si4", "which_is": "surface Si bonded to 3 Si, and to C of the species", "atoms_like_it_with_itself": 1, "bond_lengths_ang": {"Si": [2.36, 2.36, 2.41], "species C": [1.88]}, "height_over_the_clean_face's_outermost_heavy_atom_ang": -2.0, "binding_energy_eV": {"r²SCAN": 104.88, "HSE06": 105.0, "PBEsol": 104.91}, "shifts": [{"from": "the substrate's own line", "eV": {"r²SCAN": 0.2, "HSE06": 0.19, "PBEsol": 0.16}, "initial-state_part_in_r²SCAN_eV": 0.0, "final-state_part_in_r²SCAN_eV": 0.2}], "in_r²SCAN": {"bader_charge_without_and_with_the_hole_e": [0.83, -0.64], "correction_for_the_hole's_images_already_included_eV": 2.66}}, {"line": "Br 3d5/2", "atom": "Br5", "which_is": "surface Br bonded to Al of the species", "atoms_like_it_with_itself": 1, "bond_lengths_ang": {"species Al": [2.28]}, "height_over_the_clean_face's_outermost_heavy_atom_ang": 2.7, "binding_energy_eV": {"r²SCAN": 74.35, "HSE06": 74.34, "PBEsol": 74.34}, "in_r²SCAN": {"bader_charge_without_and_with_the_hole_e": [-0.79, 0.02], "correction_for_the_hole's_images_already_included_eV": 3.44}}], "agreement_of_the_functionals": {"shifts_whose_sign_they_agree_on": 4, "shifts_whose_sign_they_disagree_on": 0, "their_mean_span": "0.11 eV, or 27% of the shifts' mean size"}, "clean_face's_top_atoms'_binding_energies_in_r²SCAN_eV": ["Br bonded to Si, 0.0 Å deep: 74.41", "Si bonded to Br and 3 Si, 2.1 Å deep: 105.45", "Si bonded to 4 Si, 3.3 Å deep: 104.61"], "structure": {"about": "In Å, with z along the outward normal. The atoms with lines are numbered, and the rest of the species and the slab's nearest atoms follow.", "cell_ang": [[10.872, 0.0, 0.0], [0.0, 10.872, 0.0], [0.0, 0.0, 26.0]], "atoms": ["Al1 0.00 0.00 0.00", "C2 -0.51 0.28 -2.99", "C3 -0.99 1.64 0.30", "Si4 -0.90 0.67 -4.79", "Br5 2.28 0.18 -0.03", "H -0.57 2.48 -0.26", "H -0.95 1.91 1.36", "H -2.04 1.54 0.03", "C -0.69 -1.81 -0.01", "H -1.78 -1.84 0.03", "H -0.31 -2.37 0.85", "H -0.38 -2.36 -0.91", "H 0.28 -0.47 -2.93", "H -0.18 1.21 -2.51", "H -1.42 -0.09 -2.51", "Si -1.82 -1.10 -6.06", "Si 0.86 1.59 -6.06", "Si -2.61 2.37 -4.86", "Br 2.28 -2.48 -2.77", "Br 2.28 2.81 -2.76", "Br -3.07 8.33 -2.77", "Br -3.12 2.89 -2.75", "Br -0.40 5.61 -2.74", "Si -3.13 0.17 -7.54", "Si -0.41 2.89 -7.54"]}, "run_times": ["the ground state of a slab in VASP, in PBEsol and then r²SCAN, with its answer to a field (93 atoms): 700 s on 16 vCPUs (AMD EPYC).", "the ground state of a slab in VASP, in PBEsol and then r²SCAN and then HSE06 (93 atoms): 711 s on 16 vCPUs (AMD EPYC).", "a core hole of a slab in VASP, in PBEsol and then r²SCAN, 5 runs (93 atoms): 219 to 427 s each on 16 vCPUs (AMD EPYC, Intel Xeon).", "a core hole of a slab in VASP, in PBEsol and then r²SCAN and then HSE06, 5 runs (93 atoms): 398 to 577 s each on 16 vCPUs (AMD EPYC, Intel Xeon)."]}